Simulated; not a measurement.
{"formula": "Hf2TiNiPd3As4", "space_group": "Pm", "property": "plasma frequency and Fermi velocity", "method": {"name": "r²SCAN", "program": "The DFT code and BoltzTraP2 26.3.1", "known_error": "In our tests on 28 metals, its plasma frequencies missed the measured ones by 13% in the median and were mostly too high, most of all in the magnets Fe and FeSn, at 1.7 and 2.6 times the measured."}, "notes": ["BoltzTraP2 interpolated the bands from 6254 irreducible k-points. The sums over the Fermi surface are at 300 K, without spin–orbit coupling. The plasma frequency is Drude's, unscreened. All electrons are taken to have one mean free path λ, which isn't calculated. Correlations that make electrons heavier are left out."], "caution": "Some of these results are doubtful; see the notes after them.", "values": {"plasma_frequency_eV": 0.78, "rms_fermi_velocity_1e5_m_per_s": 2.29, "resistivity_times_mean_free_path_1e-16_ohm_m2": 196, "lowest_plasma_frequency_eV": 0.54, "highest_plasma_frequency_eV": 1.01, "resistivity_times_mean_free_path_along_best_axis_1e-16_ohm_m2": 114, "resistivity_times_mean_free_path_along_worst_axis_1e-16_ohm_m2": 381}, "structure": {"cell": {"a": 6.451, "b": 3.832, "c": 7.56, "beta": 90.22}, "sites": [["Hf", "1a", 0, 0, 0], ["Hf", "1b", 0.0845, 0.5, 0.3827], ["Ti", "1a", 0.5032, 0, 0.8773], ["Ni", "1b", 0.1699, 0.5, 0.7498], ["Pd", "1a", 0.3898, 0, 0.2666], ["Pd", "1a", 0.9125, 0, 0.6326], ["Pd", "1b", 0.6875, 0.5, 0.1309], ["As", "1a", 0.3125, 0, 0.5903], ["As", "1a", 0.7917, 0, 0.3209], ["As", "1b", 0.2908, 0.5, 0.0484], ["As", "1b", 0.7688, 0.5, 0.8064]], "relaxed_in": "r²SCAN", "starting_structure": "a calculated one from the Open Quantum Materials Database"}, "ground_state": {"method": "r²SCAN", "program": "dft", "energy_above_hull_meV_per_atom": 13, "magnetic_order": "none"}, "notes_on_the_results": {"notes": ["The plasma frequency is 1.01 eV along b, 0.73 at 23° from [101] and 0.54 at 14° from [10−1], with a root mean square of 0.78. On their own k-mesh, these sums have 0.076 states per eV and atom at the Fermi level.", "The resistivity times λ is 114 × 10⁻¹⁶ Ω m² along b, 254 at 24° from the normal to the bc plane and 381 at 16° from [10−1], with a harmonic mean of 196.", "In this method it has few carriers, whose number rests on a slight overlap of the bands, so these figures are only rough."]}, "run_times": {"this_property": ["r²SCAN single point with band energies, 14 runs (11 atoms, 240 k-points): from 19 s (bands at 110 k-points) to 71 s (bands at 1,251 k-points) on 16 vCPUs (AMD EPYC), summing to 12 min.", "BoltzTraP2, band interpolation and Boltzmann transport, 4 runs (11 atoms, 4 bands): from 3 s (110 irreducible k-points) to 28 s (2,178 irreducible k-points) on 4 vCPUs (AMD EPYC), summing to 41 s.", "BoltzTraP2, band interpolation and Boltzmann transport (11 atoms, 4 bands, 6,254 irreducible k-points): 96 s on 32 vCPUs (AMD EPYC).", "Together these used 4.1 vCPU-hours."]}}